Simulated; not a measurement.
{"formula": "BaAg2SnS4", "space_group": "I222", "property": "large polarons", "method": {"name": "r²SCAN, by Fröhlich's model and Feynman's solution of it, from the band masses, the Born charges and the vibrations at Γ", "program": "dft", "known_error": "In our tests on six simple semiconductors and halides, the electrons' coupling lay within 20% of the value that follows from measurements in five (listed by Devreese, arXiv:cond-mat/0004497) and was half of it in CuCl (whose measured phonon we took from memory), and holes, edges of d or f bands and compounds of Pb, Bi or Po weren't tested."}, "notes": ["Spin–orbit coupling is left out. Where the edge is made of the p, d or f levels of Sn, it can change a mass severalfold, and the other values change with the mass.", "Masses are in electron masses, at the polar phonons' energy from each band edge, and α is the Fröhlich coupling. The model leaves out short-range forces, which can trap a carrier whatever its α.", "Here k is in the reciprocal vectors of the cell that is given.", "The remaining notes are on the crystal's structure and ground state.", "r²SCAN puts Cu's and Ag's filled d levels too high, so such a compound's gap is typically 0.6 to 1.1 eV too narrow, and can close."], "caution": "Some of these results are doubtful; see the notes after them.", "values": {"electron_frohlich_coupling": 1.25, "electron_polaron_binding_meV": 28, "electron_polaron_mass_m_e": 0.39, "hole_frohlich_coupling": 1.52, "hole_polaron_binding_meV": 34, "hole_polaron_mass_m_e": 0.63, "mean_longitudinal_polar_phonon_meV": 22}, "structure": {"cell": {"a": 6.862, "b": 7.232, "c": 8.188}, "sites": [["Ag", "4i", 0, 0, 0.3141], ["Ba", "2b", 0.5, 0, 0], ["Sn", "2d", 0, 0.5, 0], ["S", "8k", 0.2029, 0.3087, 0.1699]], "relaxed_in": "r²SCAN", "starting_structure": "a measured one from the Crystallography Open Database"}, "ground_state": {"method": "r²SCAN", "program": "dft", "energy_above_hull_meV_per_atom": 0, "magnetic_order": "none"}, "notes_on_the_results": {"notes": ["ε∞ is 5.96 and ε₀ is 12.1, and 1/ε∞ − 1/ε₀, as a mean over directions, is 0.0842. The longitudinal polar modes that screen most lie between 9 and 45 meV. One mean stands for them only roughly.", "Electrons, at Γ: the conductivity mass is 0.31, and α uses ⟨√m⟩² = 0.32. Summed over the polar modes, α is 1.25, and with a mean phonon of 22 meV the length √(ħ/2mω) is 23.3 Å. The polaron is bound by 27.8 meV, and its mass is 0.39.", "Holes, at the zone-boundary point k = (0, 0, 1): the conductivity mass is 0.47, and α uses ⟨√m⟩² = 0.48. Summed over the polar modes, α is 1.52, and with a mean phonon of 22 meV the length √(ħ/2mω) is 18.9 Å. The polaron is bound by 34.1 meV, and its mass is 0.63.", "With so narrow a calculated gap, ε∞ and a light band's mass can be far off, and the polarons' values with them."]}, "run_times": {"this_property": ["r²SCAN DFPT Γ-point phonons, permittivity and Born charges with their ground state (8 atoms, 5×5×5 k-mesh, 6×6×6 k-mesh for the field's response in a reduced basis): 7.7 min on 16 vCPUs (Intel Xeon).", "r²SCAN single point with band energies, 2 runs (8 atoms, 5×5×5 k-mesh, bands at 56 k-points): 22 to 23 s each on 4 vCPUs (Intel Xeon).", "Together these used 2.1 vCPU-hours."]}}